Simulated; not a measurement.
{"title": "C₂H₅* → C₂H₅(g), at a surface N atom on otherwise H-covered AlN(000-1)", "sort": "desorption of a radical", "process": "epitaxy on AlN from the vapour, or its doping, pretreatment or contamination", "equation": "C₂H₅* → C₂H₅(g)", "surface": "H-covered AlN(000-1): the face that ends in N. Three top atoms in four bear H, except at the reacting site. The site is two neighbouring top atoms (N and N), of which the first bears C₂H₅ and the second H. The step takes place at the first of those two atoms. In the equation, * marks a group on the surface.", "series": [{"series": "desorption of a radical, as the reaction changes (crystal: AlN; face: (000-1); cover of the other sites: H; other atom's group: H; at a surface N atom, with one top atom in four uncovered)", "what_changes": "the reaction", "here": "C₂H₅* → C₂H₅(g)"}, {"series": "desorption of a radical, as the crystal changes (reaction: C₂H₅* → C₂H₅(g); face: (000-1); cover of the other sites: H; other atom's group: H; at a surface N atom, with one top atom in four uncovered)", "what_changes": "the crystal", "here": "AlN"}, {"series": "desorption of a radical, as the face changes (reaction: C₂H₅* → C₂H₅(g); crystal: AlN; cover of the other sites: H; other atom's group: H)", "what_changes": "the face", "here": "(000-1), at a surface N atom, with one top atom in four uncovered"}], "method": {"slab": "The slab has 8 atomic layers, and was built at the bulk's r²SCAN+rVV10 lattice constants. Its lowest two layers are held, as is the underside's ending of H on three dangling bonds in four and NH₃ on the fourth. The top's reconstruction and cover were chosen, and weren't tested against others. For this record DFT relaxed all but the 45 held atoms of the slab's 132 (Al₄₈C₂H₃₁N₅₁), in a periodic cell of 10.75 by 10.75 Å at 120° (1.00 nm²) that is 27.5 Å high.", "dft": "Plane-wave PAW DFT in our DFT code, with a cutoff of 510 eV (around which the plane waves fade out), a 2×2 mesh of k-points shifted from Γ by 0.5 and 0.5 of a step, Gaussian smearing of 0.02 eV and a dipole correction. Each gas is one molecule in a box, at the same cutoff. Structures were converged on r²SCAN+rVV10's own forces, to 0.03 eV/Å unless a doubt says otherwise, by our optimiser, in which a learned potential only chooses the next point. Each energy is then a single point with a search for lower electronic states, magnetic ones included. The values in HSE06-D3(BJ), rev-vdW-DF2, RPBE and ωB97M-V are such single points on r²SCAN+rVV10's structures, and not those methods' own minima or saddles. RPBE has no dispersion term, so can put a state that dispersion binds, as it does a large adsorbed molecule, far too high.", "search": "Where a state's sites or forms were searched, that was done with the potential PET-MAD (PET-MAD-S 1.6, learned from r²SCAN without spin), with D3(BJ) added. DFT relaxed the lowest few, and its lowest is given, passing over any that were seen to have split or swapped atoms. A lower form may exist."}, "known_errors": ["Too few measurements were found to check this sort of step. Against the measured barrier to methyl's desorption from GaAs(001), whose face and coverage needn't be ours, r²SCAN+rVV10 was 0.37 eV too low (19% of its size). On the same structures the error was 0.26 eV (13%) in HSE06-D3(BJ), 0.36 eV (18%) in rev-vdW-DF2, 0.74 eV (38%) in RPBE.", "On our structures, mostly of non-metals, VASP's single points repeated 133 of r²SCAN+rVV10's barriers to 0.008 eV on average (1% of their mean size), and 159 reaction energies to 0.012 eV (1%). A finer k-mesh moved such values by under 0.01 eV on average (under 1%), and by 0.17 eV at most.", "Energies are electronic ones, extrapolated to no smearing, with no zero-point, thermal or entropy terms and no spin–orbit coupling. They hold for this slab and coverage, and the slab's size wasn't varied for this case."], "values": [{"quantity": "desorption energy", "definition": "The energy that it takes to break the N–C bond and carry the radical to the gas, with the surface relaxed before and after. No path between the two was calculated.", "eV": {"r²SCAN+rVV10": 3.49, "HSE06-D3(BJ)": 3.84, "rev-vdW-DF2": 3.65, "RPBE": 2.85}, "agreement": "The slab's 3 methods with dispersion agree on the sign, and span 0.35 eV, or 10% of r²SCAN+rVV10's value. RPBE, without dispersion, has the same sign as r²SCAN+rVV10."}], "states": {"about": "All of these are r²SCAN+rVV10's, unless a key names another method. An atom's number is its place in the cell, and a bonded neighbour is any atom within about 1.3 times the sum of the covalent radii, which at a saddle can be a mere contact. Atoms' moments are Hirshfeld's. A slab's gap and edges are those of the whole thin slab at its k-points, surface states and underside included, so they aren't the material's own. Those points omit Γ, so they can overstate even the slab's gap, and serve only to compare states. Where a molecule has no bound empty level, its LUMO is a state of its box. The dipole is the whole cell's, and is positive where its positive end is on top.", "each": [{"state": "the surface before", "formula": "Al₄₈C₂H₃₁N₅₁", "forms_relaxed_by_dft": 2, "bonded_neighbours_Å": {"N5": "C126 1.50, Al18 1.90, Al19 1.93, Al15 1.93", "C126": "H132 1.10, H131 1.10, N5 1.50, C127 1.52"}, "bader_charges_e": {"N5": -1.98, "C126": 0.33}, "gap_eV": {"r²SCAN+rVV10": 3.7, "HSE06-D3(BJ)": 4.16}, "band_edges_from_the_vacuum_eV": {"r²SCAN+rVV10": {"highest_filled": -4.33, "lowest_empty": -0.63}, "HSE06-D3(BJ)": {"highest_filled": -4.82, "lowest_empty": -0.66}}, "dipole_e_Å": 0.98, "positions_Å": "N5 1.78 3.10 16.42; Al15 0.93 1.50 15.75; Al18 3.57 3.10 15.77; Al19 0.94 4.70 15.78; C126 1.62 2.95 17.91; C127 2.54 3.79 18.79; H131 0.58 3.20 18.18; H132 1.75 1.89 18.18"}, {"state": "the surface after", "formula": "Al₄₈N₅₁H₂₆", "forms_relaxed_by_dft": 2, "bonded_neighbours_Å": {"N5": "Al18 1.86, Al19 1.88, Al15 1.88"}, "bader_charges_e": {"N5": -1.83}, "moments_muB": {"cell": 1.0, "N5": 0.68}, "gap_eV": {"r²SCAN+rVV10": 0.6, "HSE06-D3(BJ)": 1.47}, "band_edges_from_the_vacuum_eV": {"r²SCAN+rVV10": {"highest_filled": -4.47, "lowest_empty": -3.86}, "HSE06-D3(BJ)": {"highest_filled": -4.91, "lowest_empty": -3.44}}, "dipole_e_Å": 0.9, "positions_Å": "N5 1.78 3.10 16.13; Al15 0.92 1.48 15.77; Al18 3.60 3.10 15.72; Al19 0.92 4.73 15.77"}, {"state": "C₂H₅ in the gas", "formula": "C₂H₅", "bonded_neighbours_Å": {"C1": "H6 1.08, H7 1.08, C2 1.48"}, "bader_charges_e": {"C1": -0.07}, "moments_muB": {"molecule": 1.0, "C1": 0.74}, "homo_lumo_gap_eV": {"r²SCAN+rVV10": 3.42, "HSE06-D3(BJ)": 4.01}}]}, "run_times": ["relaxations with the learned potential PET-MAD and D3(BJ), 2 runs (125 to 132 atoms): 41 to 83 s each on 8 vCPUs (AMD EPYC).", "r²SCAN+rVV10 relaxation in our DFT code, with the learned potential PET-MAD choosing the steps, 4 runs (125 to 132 atoms): 116 to 809 s each on 16 vCPUs (AMD EPYC, Intel Xeon).", "r²SCAN+rVV10 single point in our DFT code, with a search for lower electronic states, 4 runs (125 to 132 atoms): 114 to 312 s each on 16 vCPUs (Intel Xeon).", "rev-vdW-DF2 single point in our DFT code, with a search for lower electronic states, 2 runs (125 to 132 atoms): 46 to 276 s each on 16 vCPUs (AMD EPYC, Intel Xeon).", "RPBE single point in our DFT code, with a search for lower electronic states, 2 runs (125 to 132 atoms): 112 to 127 s each on 16 vCPUs (Intel Xeon, Intel Xeon 6975P-C).", "HSE06-D3(BJ) single point in our DFT code, with a search for lower electronic states, 2 runs (125 to 132 atoms): 16 to 18 s each on one H100.", "ωB97M-V single point in our DFT code, with a search for lower electronic states (132 atoms): 39 s on one H100.", "r²SCAN+rVV10 relaxation of a molecule in our DFT code, with the learned potential PET-MAD choosing the steps (7 atoms): 41 s on 8 vCPUs (AMD EPYC).", "r²SCAN+rVV10 single point of a molecule in our DFT code, with a search for lower electronic states (7 atoms): 25 s on 8 vCPUs (AMD EPYC).", "rev-vdW-DF2 single point of a molecule in our DFT code, with a search for lower electronic states (7 atoms): 16 s on 8 vCPUs (AMD EPYC).", "RPBE single point of a molecule in our DFT code, with a search for lower electronic states (7 atoms): 10 s on 8 vCPUs (AMD EPYC).", "HSE06-D3(BJ) single point of a molecule in our DFT code, with a search for lower electronic states (7 atoms): 13 s on 8 vCPUs (AMD EPYC).", "ωB97M-V single point of a molecule in our DFT code, with a search for lower electronic states (7 atoms): 29 s on 8 vCPUs (AMD EPYC)."]}